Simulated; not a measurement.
{"formula": "BaMgCoF7", "space_group": "P2_1/c", "property": "orbital make-up of the electronic states", "method": {"name": "r²SCAN+U (U = 2.3 eV on Co), with Löwdin's projections of the states", "program": "our DFT code", "known_error": "In our tests on eleven compounds of Cr to Ni, VASP's U, which acts on other orbitals than our DFT code's, gave the d states 1 to 9 points more of the valence edge, in one made the lowest empty state another band's, and moved the d states' centre up by up to 0.4 eV and the anion's p down by up to 0.6 in the five where those were compared, while another choice of orbitals often changes a share by 10 to 60% of itself."}, "notes": ["Our DFT code projects the states on free atoms' orbitals, made orthogonal by Löwdin's method, and our own script averages over energy, so counts and shares are approximate.", "A shell's centre is the mean energy of the middle 80% of its filled states, over all its element's atoms, and its marks are the means around their 10% and 90% points. Its count includes its share of the bonds, so a formally empty shell has one too.", "What a shell has below the lowest energy that is counted, as in the 2s bands of N, O and F, is left out, so its count can be short.", "Energies are from the valence-band top, and states are counted down to −12 eV, or −17 for Ba 5p. A shell may have gaps between its marks, so its centre is a mean and needn't be a level. Weight in a distant band can pull a mark far out, and the centre too.", "The U lowers the filled states of the shell that it acts on and raises the empty ones, so these figures depend on its size.", "The shares of the highest filled and the lowest empty state are means over any states that are degenerate with them. Those within 0.3 eV can differ, since a flatter band nearby can outweigh that state.", "The rest of the states lies in shells that aren't named, such as most elements' outer s, or in no orbital, as between the atoms. Most metals' empty p shells aren't projected on, so their neighbours' counts and shares take in part of that weight.", "The empty d shell of Ba is projected on for the shares, and not for the counts.", "The d shell of Ba is wide enough to take in part of the neighbours' states, so its weight in the filled states can be too high.", "These states are calculated without spin–orbit coupling, which would split Ba 5p.", "The remaining notes are on the crystal's structure and ground state.", "In our tests on five chlorides and bromides, the gap in r²SCAN with a U was up to 1.5 eV too narrow. We have tested no fluoride, whose gap may be several eV too narrow.", "r²SCAN+U can choose the wrong magnetic order, or give one to a crystal that really has none."], "caution": "The crystal's structure or ground state is in some doubt; see the notes after the results.", "structure": {"cell": {"a": 5.569, "b": 9.79, "c": 9.454, "beta": 93.04}, "sites": [["Ba", "4e", 0.2334, 0.1845, 0.4989], ["Mg", "4e", 0.1965, 0.6034, 0.3105], ["Co", "4e", 0.3062, 0.6125, 0.6894], ["F", "4e", 0.0268, 0.7155, 0.752], ["F", "4e", 0.1185, 0.5408, 0.1241], ["F", "4e", 0.1262, 0.0479, 0.1302], ["F", "4e", 0.244, 0.6889, 0.5062], ["F", "4e", 0.3838, 0.5462, 0.866], ["F", "4e", 0.3858, 0.0531, 0.8745], ["F", "4e", 0.4758, 0.7173, 0.2502]], "relaxed_in": "r²SCAN+U (U = 2.3 eV on Co)", "starting_structure": "a calculated one from the Materials Project"}, "values": {"filled_shells": {"Ba 5p": {"electrons_per_atom": 6.0, "centre_eV": -8.63, "lower_mark_eV": -8.8, "upper_mark_eV": -7.6}, "Co 3d": {"electrons_per_atom": 6.6, "centre_eV": -4.25, "lower_mark_eV": -6.3, "upper_mark_eV": -0.4}, "F 2p": {"electrons_per_atom": 5.8, "centre_eV": -1.87, "lower_mark_eV": -3.8, "upper_mark_eV": -0.4}}, "shares_within_0.3_eV_of_the_valence_band_top_percent": {"F 2p": 82, "Co 3d": 17, "Ba 5d": 1, "the rest": 1}, "shares_within_0.3_eV_of_the_conduction_band_bottom_percent": {"Co 3d": 88, "F 2p": 11}, "shares_of_the_highest_filled_state_percent": {"F 2p": 84, "Co 3d": 16, "the rest": 1}, "shares_of_the_lowest_empty_state_percent": {"Co 3d": 89, "F 2p": 10, "Ba 5d": 1}}, "ground_state": {"method": "r²SCAN+U", "program": "our DFT code", "energy_above_hull_meV_per_atom": 11, "magnetic_order": "antiferromagnetic"}, "notes_on_the_results": {"notes": ["The highest energy at which Ba 5p holds most of the states is −8.44 eV, and the next band begins 1.90 eV above that.", "The remaining notes are on the crystal's structure and ground state.", "The electrons with a U may settle in several states, and this is the lowest that a search found in this cell."]}, "run_times": {"this_property": ["Our DFT code, r²SCAN+U single point with density of states, 2 runs (40 atoms, 45 k-points, 360-point k-mesh for the density of states, spin-polarised): 10 to 13 min each on 16 vCPUs.", "Of these, the runs added for the analysis of the shells (methods run: r²SCAN+U) used 2.7 vCPU-hours.", "Of these, the runs added for the analysis of the band edges (methods run: r²SCAN+U) used 3.4 vCPU-hours.", "A calculation may also rest on runs that weren't added for it."]}}